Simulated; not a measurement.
{"formula": "Ta4FeCo", "space_group": "I422", "property": "magnetic moments under pressure", "method": {"name": "r²SCAN, from cells of slightly less and more volume with the shape and atoms relaxed, at 0 K", "program": "dft", "known_error": "In our tests of r²SCAN on three strongly magnetic metals, the net moment's fall with pressure was within 12% of the measured one in two of them, but three times too small in YFe₂, and in 29 crystals whose d ln m/d ln V was 1 or more, another meta-GGA found no magnetic order in half, and typically differed by a factor of two in the rest."}, "notes": ["The values leave out spin–orbit coupling.", "The remaining notes are on the crystal's structure and ground state.", "r²SCAN puts the magnetic metals Cr, Fe and Co too low in energy beside many of their compounds, so one that has been made can seem unstable, most of all where that element is among its competing phases.", "r²SCAN can give a metal moments that are too large, or that the real one lacks, and can choose the wrong order."], "structure": {"cell": {"a": 6.174, "c": 4.902}, "sites": [["Ta", "8j", 0.1607, 0.6607, 0.25], ["Fe", "2a", 0, 0, 0], ["Co", "2b", 0, 0, 0.5]], "relaxed_in": "r²SCAN", "starting_structure": "a calculated one from the Alexandria database"}, "values": {"log_moment_slope_with_log_volume": 3.46, "hydrostatic_bulk_modulus_GPa": 211}, "ground_state": {"method": "r²SCAN", "program": "dft", "energy_above_hull_meV_per_atom": 46, "magnetic_order": "antiferromagnetic"}, "notes_on_the_results": {"notes": ["With 2% less and more volume (steps of 0.02 in ln V), and the shape and atoms relaxed, in the same magnetic order, the pressure changes by +4.38 and −4.07 GPa, which is a bulk modulus of 211 GPa. Each 1% of volume changes a by 0.38% and c by 0.24%.", "The integral of the spin density's size, which is 0.54 μB per atom, changes by −7.13% when squeezed and by +6.72% when stretched, so d ln m/d ln V is 3.46."]}, "run_times": {"this_property": ["r²SCAN relaxation in a fixed cell, 5 runs (12 atoms, 448 k-points, spin-polarised): from 28 s (1 step) to 60 s (3 steps) on 16 vCPUs (AMD EPYC), summing to 3.6 min."]}}